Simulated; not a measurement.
{"formula": "As5Te7I", "space_group": "Cm", "property": "surface energy and band edges", "of": {"face": "(1 0 0)", "terminations": ["Te, with As (out of AsI) at 0.43 Å and Te at 2.61 Å beneath it as cut", "Te, with As at 0.50 Å, I (out of AsI) at 1.07 Å and Te at 2.65 Å beneath it as cut"]}, "method": {"name": "r²SCAN+rVV10 on a slab", "program": "dft"}, "notes": ["The cut isn't flat, but goes round some atoms.", "The cut breaks no bond between nearest neighbours.", "The slab's two sides differ, so its energy and stress are their means, and any pair of numbers is in the order of the terminations.", "The slab is bare and stoichiometric. A learned potential (PET-OMat) chose its cut.", "The values leave out spin–orbit coupling."], "caution": "Some of these results are doubtful; see the notes after them.", "values": {"mean_surface_energy_J_per_m2": null, "ionisation_energy_eV": null, "electron_affinity_eV": null}, "structure": {"cell": {"a": 14.602, "b": 3.984, "c": 14.404, "beta": 109.48}, "sites": [["As", "2a", 0, 0, 0], ["As", "2a", 0.0383, 0, 0.6251], ["As", "2a", 0.302, 0, 0.7435], ["As", "2a", 0.3541, 0, 0.4149], ["As", "2a", 0.6852, 0, 0.2019], ["Te", "2a", 0.1586, 0, 0.3325], ["Te", "2a", 0.1926, 0, 0.0582], ["Te", "2a", 0.4688, 0, 0.1126], ["Te", "2a", 0.5749, 0, 0.5161], ["Te", "2a", 0.7642, 0, 0.8511], ["Te", "2a", 0.8462, 0, 0.5616], ["Te", "2a", 0.8826, 0, 0.2886], ["I", "2a", 0.4969, 0, 0.8095]], "relaxed_in": "r²SCAN+rVV10", "starting_structure": "a calculated one from the Materials Project", "slab": {"atoms": 39, "thickness_A": 20.6, "surface_cell": {"a": 3.98, "b": 14.4, "gamma": 90.0}}}, "ground_state": {"method": "r²SCAN+rVV10", "program": "dft", "energy_above_hull_meV_per_atom": 29, "magnetic_order": "none"}, "notes_on_the_results": {"notes": ["As cut, the slab seems to have an electric field inside, from a polar cut or from charge that passes between its sides, and it wasn't relaxed. Another termination of this face needn't have one. Such a field tilts a slab's levels, and makes its energy depend on its thickness. So its figures are unreliable, and none is given as a value.", "The remaining notes are on the crystal's structure and ground state.", "Another structure of this formula, one from the Materials Project in space group Cm too but with its atoms arranged differently, lies 16 meV per atom below the crystal.", "In r²SCAN+rVV10, a gap as narrow as this crystal's is often half the real one, or less."], "on_the_method": {"known_error": "None applies, since it gives no value."}}, "run_times": {"this_property": ["The learned potential PET-OMat, first guess at the structure, which DFT may not use (13 atoms): 8 s on 4 vCPUs (AMD EPYC).", "The learned potential PET-OMat, screening and relaxations of candidate slabs, 5 runs (at most 128 atoms): from 30 s (1 face) to 4.2 min (18 faces) on 16 vCPUs, summing to 8.3 min.", "r²SCAN+rVV10 single point, 24 runs: from 10 s (26 atoms, 10 k-points, cell with vacuum) to 3.3 min (65 atoms, 28 k-points, cell with vacuum) on 16 vCPUs, summing to 22 min.", "r²SCAN+rVV10 single point (26 atoms, 5 k-points, cell with vacuum): 25 s on 4 vCPUs (AMD EPYC).", "r²SCAN+rVV10 relaxation in a fixed cell, 4 runs (12 k-points, cell with vacuum): from 40 s (26 atoms, 5 steps) to 2.1 min (39 atoms, 8 steps) on 16 vCPUs (AMD EPYC), summing to 4.9 min.", "r²SCAN+rVV10 single point with band energies, 2 runs (39 atoms, cell with vacuum): 1.7 min (16 k-points, bands at 21 k-points) and 1.8 min (24 k-points, bands at 24 k-points) on 16 vCPUs (AMD EPYC).", "r²SCAN+rVV10 single point with band energies, 2 runs (13 atoms, bands at 1 k-point): 22 s (48 k-points) and 25 s (54 k-points) on 4 vCPUs (Intel Xeon).", "HSE06 single point with band energies (13 atoms, 48 k-points, bands at 6 k-points): 39 s on 32 vCPUs (AMD EPYC).", "HSE06 single point, 2 runs (26 atoms, cell with vacuum): 62 s (5 k-points) and 2.2 min (10 k-points) on 16 vCPUs (AMD EPYC).", "Together these used 12 vCPU-hours.", "These runs were for 7 cuts of its faces together."]}}